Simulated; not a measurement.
{"subject": "Diffusion of one Nb adatom on bare NiSi(010), in the setting Pnma, whose b is the shortest axis", "series": ["Adatoms on bare NiSi(010), in the setting Pnma, whose b is the shortest axis, in which the adatom changes", "Nb adatoms on bare faces of compounds and semiconductors, in which the substrate changes"], "substrate": "The cell has Ni₄₀Si₄₀ and one adatom, in 10.18 × 11.09 Å at 90°, and is 22.1 Å high. The slab was cut from the bulk crystal, with 5 atomic layers. The lowest 2 are held at the bulk's places. Its lattice constants are r²SCAN+rVV10's. This five-layer slab takes a (1×2) distortion of up to 0.5 Å, which is calculated and not a measured one, and an adsorbate can change it. So a structure in which the slab's atoms have moved far can count some of that gain as binding. The clean slab was relaxed in each semilocal method, also from one random shake, which found nothing lower by over 0.02 eV.", "method": {"r²SCAN+rVV10": "Plane-wave PAW in the DFT code, with a cutoff of 510 eV (the middle of a smooth one), 3 × 3 k-points centred on Γ, Gaussian smearing of 0.15 eV extrapolated to zero, and a dipole correction. Spin is collinear, with a free moment. Each site and saddle is converged to 0.03 eV/Å on DFT's own forces, and each saddle's DFT curvature along its path is negative or nearly zero, unless a doubt says otherwise. Forces had an SCF tolerance of 1e-6 eV an atom, which is looser than the default. Each energy had the default, and the program's search for lower electronic states.", "rev-vdW-DF2": "Converged in the same way in the same cell, with a cutoff of 420 eV. Its points began at r²SCAN+rVV10's, and it had no search of its own for other sites or paths.", "RPBE": "Converged in the same way in the same cell, with a cutoff of 420 eV. Its points began at r²SCAN+rVV10's, and it had no search of its own for other sites or paths.", "search": "The learned potential PET-OMat-S v1.0.0 and then PET-MAD-S v1.6.0, corrected to this case's 44 r²SCAN+rVV10 points, proposed the structures. From 25 unlike places it found 3 sites and traced 6 paths between sites. Exchange with the surface's atoms isn't covered. Every energy here is DFT's, but which sites a saddle joins, and the stability of each point in other directions, rest on that corrected potential.", "left_out": "The energies have no zero-point or thermal part, and no spin–orbit coupling. The cell is neutral, and the surface has no defects but those named."}, "known_errors": ["Against 87 measured barriers on flat faces, mostly of metals, r²SCAN+rVV10's median error is 26% (0.08 eV), more often too high than too low, which misses our mark of 20%. Between cases that share an adatom or a substrate and differ by over 0.1 eV, it has the right order in 169 of 186 pairs, with a mean error of 47% of the mean difference. The measurements have errors too, and those of different laboratories sometimes differ severalfold. Only 9 of them aren't on metals (Ge(001), Si(001), TiO2(110), graphene), and there the median error is 31% (0.09 eV), or 26% in PBEsol.", "Against 26 measured adsorption energies of metal atoms, nearly all on metals, r²SCAN+rVV10's median error is 26% (0.53 eV; always guessing the measured median gives 15%), and it binds too strongly in 21. That misses our mark of 10%.", "A harder search from other starts, begun on another potential, was made for 19 random cases of this sort (4 slower ones, on the less symmetric faces above all, had not ended, and may do worse). It changed 1 of 18 barriers by over 0.03 eV (+0.12 eV), and 3 more had a value in only one of the searches. Rearranged structures are only met by chance, and it met one over 0.1 eV below the usual search's lowest in 4 of those cases. In one its lowest site was 0.1 eV (3%) lower.", "Thicker or wider slabs of this sort weren't tried with an adatom."], "meanings": "An adsorption energy is from the clean slab and the free atom, and is negative where the atom binds. A barrier for hopping is the highest saddle on the lowest route that was found from the adatom's lowest site to a copy of it, less that site's energy. A structure counts as rearranged, and not as a site, if an atom of the slab has left its place, or if the adatom lies over 2 Å below where it would touch the slab from above (by covalent radii).", "doubts": ["Some of these results are doubtful; see the notes after them."], "energies_eV": {"barrier for hopping, in the easiest direction": {"r²SCAN+rVV10": 1.999, "rev-vdW-DF2": 1.993, "RPBE": 1.949}, "barrier for hopping, in any other direction": {"r²SCAN+rVV10": 2.543, "rev-vdW-DF2": 2.495, "RPBE": 2.701}, "adsorption energy": {"r²SCAN+rVV10": -6.54, "rev-vdW-DF2": -6.998, "RPBE": -6.165}}, "agreement_between_methods": ["The barrier for hopping spans 0.050 eV among these 3 methods, or 3% of their mean size.", "The adsorption energy spans 0.833 eV among these 3 methods, or 13% of their mean size.", "They agree on the sign of each energy that more than one of them gives."], "rates_per_second": {"about": "At 25, 100, 250 and 400 °C, for crossing one copy of that saddle from the site that its barrier counts from, by transition-state theory with no tunnelling or recrossing. Every method takes r²SCAN+rVV10's prefactors, which treat the adatom alone, on a held slab, as a quantum harmonic oscillator. The prefactors haven't been checked against measurements, and an error of 0.1 eV in a barrier changes a rate 49-fold at 25 °C and 5.6-fold at 400 °C.", "hopping, in the easiest direction": {"prefactor": "7.2e12, 7.1e12, 7.0e12, 6.9e12 (from vibrations of 5.3, 5.5 and 5.9 THz at the site, and 4.5 and 5.6 THz across the saddle)", "r²SCAN+rVV10": "1.2e-21, 7.1e-15, 3.8e-7, 7.5e-3", "rev-vdW-DF2": "1.5e-21, 8.5e-15, 4.4e-7, 8.3e-3", "RPBE": "8.1e-21, 3.4e-14, 1.2e-6, 1.8e-2", "fastest_over_slowest": "7, 4.7, 3, 2.4"}, "hopping, in any other direction": {"prefactor": "9.8e12, 9.6e12, 9.5e12, 9.4e12 (from vibrations of 5.3, 5.5 and 5.9 THz at the site, and 3.0 and 6.2 THz across the saddle)", "r²SCAN+rVV10": "1.0e-30, 4.3e-22, 3.0e-12, 8.6e-7", "rev-vdW-DF2": "6.6e-30, 1.9e-21, 8.7e-12, 2.0e-6", "RPBE": "2.2e-33, 3.2e-24, 9.1e-14, 5.7e-8", "fastest_over_slowest": "3.0e3, 6.1e2, 96, 35"}}, "routes_in_r²SCAN+rVV10": {"barrier for hopping, in the easiest direction": "On the corrected potential the route has 2 moves, of 3.5 and 3.5 Å, and advances by (-5.1, 0.0) Å.", "barrier for hopping, in any other direction": "On the corrected potential the route has 6 moves, of 2.7, 1.6, 3.1, 1.6, 2.7 and 3.5 Å, and advances by (-5.1, 11.1) Å."}, "sites_and_saddles_in_r²SCAN+rVV10": {"lowest site": {"nearest_neighbours_A": "2 Si at 2.51, 1 Si at 2.54, 1 Si at 2.55, 1 Ni at 2.59, 1 Ni at 2.75, 1 Ni at 2.84, 1 Ni at 2.96", "height_over_the_clean_slab's_outermost_atom_A": 0.8, "most_displaced_atom_of_the_slab": "Ni, by 0.71 Å", "adatom's_Bader_charge_e": 0.92, "adatom's_Hirshfeld_moment_muB": 0.0, "change_in_the_work_function_eV": -0.29, "atoms_around_the_adatom_A": "Nb 0.00 0.00 0.00; Si -0.34 0.89 -2.32; Si -2.41 0.09 -0.68; Si 0.28 -2.44 -0.67; Si 2.46 0.31 -0.63; Ni 1.02 2.29 -0.65; Ni 1.16 -0.90 -2.32; Ni -1.45 2.29 -0.84; Ni -1.35 -1.43 -2.21; Si 2.08 2.49 -2.57"}, "saddle of the hop in the easiest direction": {"energy_over_the_lowest_site_eV": 1.999, "nearest_neighbours_A": "1 Si at 2.41, 1 Si at 2.45, 1 Ni at 2.94, 1 Ni at 3.01", "height_over_the_clean_slab's_outermost_atom_A": 1.51, "most_displaced_atom_of_the_slab": "Si, by 0.19 Å", "adatom's_Bader_charge_e": 0.66, "adatom's_Hirshfeld_moment_muB": 2.02, "cell's_moment_muB": 2.24, "change_in_the_work_function_eV": -0.67, "adatom's_rough_share_of_the_motion_along_the_path": 0.93, "atoms_around_the_adatom_A": "Nb 0.00 0.00 0.00; Si 1.42 1.29 -1.45; Si -1.35 -1.46 -1.44; Ni -0.31 0.18 -2.92; Ni -0.42 2.58 -1.49; Si 0.55 -2.03 -2.97; Ni 2.22 -0.43 -2.92; Ni 2.07 -2.87 -1.55; Si -1.93 1.80 -2.98; Ni -0.43 -3.67 -1.63; Ni -2.89 -0.43 -2.94"}, "saddle of the hop in another direction": {"energy_over_the_lowest_site_eV": 2.543, "nearest_neighbours_A": "1 Ni at 2.21", "height_over_the_clean_slab's_outermost_atom_A": 1.58, "most_displaced_atom_of_the_slab": "Ni, by 0.69 Å", "adatom's_Bader_charge_e": 0.83, "adatom's_Hirshfeld_moment_muB": 1.57, "cell's_moment_muB": 1.9, "change_in_the_work_function_eV": -0.7, "adatom's_rough_share_of_the_motion_along_the_path": 0.77, "atoms_around_the_adatom_A": "Nb 0.00 0.00 0.00; Ni -0.24 -0.31 -2.18; Si -1.00 1.90 -1.45; Si 1.40 -1.76 -1.38; Ni 2.16 0.46 -1.65; Ni -2.68 0.32 -1.62; Si 0.78 1.16 -3.36; Si -1.97 -0.94 -3.32; Ni -0.17 -2.43 -3.28; Si -1.10 -3.67 -1.57"}}, "clean_surface": {"work_function_eV": {"r²SCAN+rVV10": 4.83, "rev-vdW-DF2": 4.97, "RPBE": 4.65}, "top_layer's_d_band_centre_from_the_Fermi_level_eV": {"r²SCAN+rVV10": {"Ni": -1.93}}}, "free_atom": {"moment_muB": {"r²SCAN+rVV10": 5.0, "rev-vdW-DF2": 5.0, "RPBE": 5.0}, "has_fractional_occupations_in": ["rev-vdW-DF2"]}, "notes_on_the_results": {"doubts": ["In r²SCAN+rVV10 another search's lowest site relaxed into a rearranged structure, 0.05 eV under its own. So its barriers are those of a metastable adatom.", "In rev-vdW-DF2 another search's lowest site relaxed into a rearranged structure, 0.02 eV under its own. So its barriers are those of a metastable adatom.", "At the saddle of the hop in another direction an atom far from the adatom has moved by 0.4 Å, so its energy probably depends on the cell's size."]}, "run_times": ["r²SCAN+rVV10 relaxation of a clean slab (80 atoms): 416 s on 16 vCPUs (AMD EPYC).", "search for sites and paths on the learned potential PET-OMat-S v1.0.0 (81 atoms): 928 s on 8 vCPUs (AMD EPYC).", "r²SCAN+rVV10 single points that steer the search in the DFT code, 15 runs (81 atoms): 13 to 27 s each on one H100.", "search for sites and paths on the learned potential PET-MAD-S v1.6.0, corrected to the DFT points so far, 4 runs (81 atoms): 241 to 1,921 s each on 8 vCPUs (AMD EPYC, Intel Xeon).", "r²SCAN+rVV10 points that settle a minimum, and its search for lower states, in the DFT code, 3 runs (81 atoms): 44 to 52 s each on one H100.", "r²SCAN+rVV10 points that settle a saddle, and its search for lower states, in the DFT code, 3 runs (81 atoms): 66 to 74 s each on one H100.", "r²SCAN+rVV10 single point of a clean slab, with the search for lower states, in the DFT code (80 atoms): 361 s on 16 vCPUs (AMD EPYC).", "r²SCAN+rVV10 states of a free atom in the DFT code (1 atoms): 89 s on 8 vCPUs (AMD EPYC).", "r²SCAN+rVV10 single points for the adatom's vibrations in the DFT code, 3 runs (81 atoms): 31 to 54 s each on one H100.", "rev-vdW-DF2 relaxation of a clean slab, 2 runs (80 atoms): 69 to 359 s each on 16 vCPUs (AMD EPYC).", "rev-vdW-DF2 single point of a clean slab, with the search for lower states, in the DFT code (80 atoms): 268 s on 16 vCPUs (AMD EPYC).", "rev-vdW-DF2 states of a free atom in the DFT code (1 atoms): 267 s on 8 vCPUs (AMD EPYC).", "rev-vdW-DF2 points that settle a minimum, and its search for lower states, in the DFT code, 2 runs (81 atoms): 45 to 57 s each on one H100.", "rev-vdW-DF2 points that settle a saddle, and its search for lower states, in the DFT code, 2 runs (81 atoms): 57 to 66 s each on one H100.", "RPBE relaxation of a clean slab, 2 runs (80 atoms): 72 to 284 s each on 16 vCPUs (AMD EPYC).", "RPBE single point of a clean slab, with the search for lower states, in the DFT code (80 atoms): 242 s on 16 vCPUs (AMD EPYC).", "RPBE states of a free atom in the DFT code (1 atoms): 17 s on 8 vCPUs (AMD EPYC).", "RPBE points that settle a minimum, and its search for lower states, in the DFT code, 2 runs (81 atoms): 39 to 43 s each on one H100.", "RPBE points that settle a saddle, and its search for lower states, in the DFT code, 2 runs (81 atoms): 38 to 58 s each on one H100."]}